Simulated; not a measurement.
{"formula": "Al2S3", "space_group": "I4_1/amd", "property": "point defect", "of": {"defect": "S on Al's site", "site": ["Al", "16h", 0, 0.0204, 0.6683]}, "method": {"name": "DD-RSH-CAM supercell at one k-point, with the atoms held where r²SCAN left them after a search in PBEsol, and corrected for its size", "program": "VASP 6.6.1, with our DFT code for the band gap and the permittivities, and pydefect 0.10.1 for the correction"}, "notes": ["Only the nearest neighbours are listed, so longer bonds may be left out.", "The remaining notes are on the crystal's structure and ground state.", "The gap in r²SCAN is typically 20 to 30% too narrow, by our tests."], "structure": {"origin_choice": 2, "cell": {"a": 7.049, "c": 29.966}, "sites": [["Al", "8c", 0, 0, 0], ["Al", "8e", 0, 0.25, 0.2047], ["Al", "16h", 0, 0.0204, 0.6683], ["S", "16h", 0, 0.0072, 0.7496], ["S", "16h", 0, 0.013, 0.078], ["S", "16h", 0, 0.0192, 0.4131]], "relaxed_in": "r²SCAN", "starting_structure": "a calculated one from the Materials Project"}, "values": {"host_band_gap_eV": 3.07, "stable_charges": [1, 0, -1], "transition_levels": [{"charges": "+1/0", "above_valence_band_eV": 1.16, "below_conduction_band_eV": 1.91}, {"charges": "0/-1", "above_valence_band_eV": 1.52, "below_conduction_band_eV": 1.55}]}, "ground_state": {"method": "r²SCAN", "program": "our DFT code", "energy_above_hull_meV_per_atom": 0, "magnetic_order": "none"}, "notes_on_the_results": {"notes": ["Charges from +3 to −1 were calculated, in a supercell of 80 atoms whose images lie 10.0 Å apart. There, at one mean-value k-point, away from Γ, VASP relaxed 20 defect structures with PBEsol, and then, with r²SCAN, the best at each charge that the defect held. A relaxation stops, often at its first step in the second functional, once it is predicted to gain under 4 meV more in the first or 8 meV in the second, and that gain is counted. One that runs out of steps may have up to 50 meV left. The size correction (after Kumagai and Oba) uses a static permittivity of 10.2 to 10.7 by axis. Of three sites it is on the one that is lowest at a charge of +3, by 0.92 and 1.07 eV in PBEsol. Its other charges were started only there, and on another site its levels may differ.", "VASP then ran DD-RSH-CAM on three of the defect's structures and on the perfect cell, with the atoms held. Those are the states that were stable in r²SCAN or might become so, and the hybrid hasn't tested any other charge. The valence-band top is the perfect cell's highest level, moved by r²SCAN's step from its k-point to the true top, and the gap of 3.1 eV is DD-RSH-CAM's by our DFT code. DD-RSH-CAM's share of exact exchange falls from 100% at short range to 18% at long range, which is the inverse of the crystal's electronic permittivity, and is half way between at 0.4 Å.", "As the Fermi level rises through the gap, the defect's charge goes from +1 to 0, then −1. (+1/0) lies 1.16 eV above the valence-band top and 1.91 eV below the conduction-band bottom. (0/−1) lies 1.52 eV above the valence-band top and 1.55 eV below the conduction-band bottom.", "Counting from the valence-band top, the study from r²SCAN's energies, in HSE06's gap of 2.6 eV, has (+1/0) at 0.98 eV; (0/−1) at 1.40 eV. That puts (+1/0) 1.61 eV and (0/−1) 1.19 eV below HSE06's conduction-band bottom.", "At a charge of +1, it has 4 S at 2.14 to 2.57 Å, where Al had 6 S at 2.33 to 2.51 Å (of which 2 S are now 2.77 Å away). At a charge of 0, with one unpaired electron and 75% of the atoms' spin on two S, it has 2 S at 2.09 Å, where Al had 6 S at 2.33 to 2.51 Å (of which 4 S are now 2.75 to 2.89 Å away), and lies 0.4 Å off the site. At a charge of −1, it has 2 S at 2.06 Å, where Al had 6 S at 2.33 to 2.51 Å (of which 4 S are now 2.91 to 3.16 Å away), and lies 0.8 Å off the site."], "on_the_method": {"known_error": "This sort of defect wasn't checked systematically, but donors' levels deeper than 0.1 eV were 0.4 eV from measured ones on average, and anion vacancies' 0.2 eV."}}, "run_times": {"this_property": ["Our DFT code, r²SCAN DFPT permittivity and Born charges with their ground state (40 atoms, 25 k-points, further k-points of its own for the field's response): 43 s on 16 vCPUs (AMD EPYC).", "Our DFT code, RPA@r²SCAN dielectric matrix at one q-point with its ground state (40 atoms, 9 k-points, 3,105 empty bands, 100 eV screening cutoff): 8.8 min on 16 vCPUs (AMD EPYC).", "Our DFT code, DD-RSH-CAM single point (40 atoms, 25 k-points): 1.7 min on 32 vCPUs (Intel Xeon).", "Our DFT code, DD-RSH-CAM's screened stand-in single point with band energies (40 atoms, 25 k-points, bands at 1 k-point): 2.9 min on 32 vCPUs (Intel Xeon).", "Our DFT code, r²SCAN single point (40 atoms, 25 k-points): 17 s on 4 vCPUs (AMD EPYC).", "Our DFT code, HSE06 single point with band energies (40 atoms, 25 k-points, bands at 1 k-point): 2.5 min on 32 vCPUs (AMD EPYC).", "Our DFT code, r²SCAN single point with band energies (40 atoms, 25 k-points, bands at 4 k-points): 9 s on 16 vCPUs (AMD EPYC).", "Our DFT code, r²SCAN DFPT Γ-point phonons, permittivity and Born charges with their ground state (40 atoms, 25 k-points, further k-points of its own for the field's response): 2.0 min on 16 vCPUs (AMD EPYC).", "pydefect, finite-size charge corrections, 21 runs: 2 to 4 s each on 4 vCPUs, summing to 48 s.", "Its runs, timed or not, include those on the perfect crystal, and the semilocal search for the defect's structures."]}}